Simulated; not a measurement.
{"formula": "PaRu2Au", "space_group": "P4/mmm", "property": "electric field gradients and quadrupole couplings", "method": {"name": "r²SCAN", "program": "dft", "known_error": "These runs use the DFT code's usual PAW data, as the ground state did."}, "notes": ["The gradients are for atoms at rest. Vzz is the tensor's principal value of largest size. A coupling is the size of eQVzz/h, for the isotope's tabulated quadrupole moment Q (Stone, IAEA, INDC(NDS)-0833, 2021).", "Spin–orbit coupling is left out, which can move the gradients at and beside Pa and Au. In our tests it moved some heavy elements' by next to nothing, and Bi's in Bi₂Se₃ by over half.", "The gradients are those of the magnetic state, whose order, uneven filling of the orbitals or slight distortion can give a site a gradient or an asymmetry that the structure's symmetry forbids. Where it makes a site's atoms differ, the largest is given. An NQR line leaves out the hyperfine field of that order, which would split it.", "The remaining notes are on the crystal's structure and ground state.", "Few compounds of Pa have been made, so a missing competing phase is likelier than usual.", "DFT can miss strong correlation in the 5f bands of protactinium, so the real states at the Fermi level may be quite different.", "The magnetic orders were compared without spin–orbit coupling, which is strong on Ru, and can change which is lowest."], "caution": "Some of these results are doubtful; see the notes after them.", "values": {"sites": {"Pa": {"Vzz_1e21_V_per_m2": null}, "Ru": {"Vzz_1e21_V_per_m2": -7.48, "asymmetry": 0.09, "isotope": "101Ru", "quadrupole_coupling_size_MHz": 83.2, "highest_NQR_line_MHz": 24.9}, "Au": {"Vzz_1e21_V_per_m2": -9.82, "asymmetry": 0.0, "Vzz_axis": "along c", "isotope": "197Au", "quadrupole_coupling_size_MHz": 130, "highest_NQR_line_MHz": 65.0}}}, "structure": {"cell": {"a": 4.245, "c": 3.802}, "sites": [["Pa", "1a", 0, 0, 0], ["Ru", "2e", 0, 0.5, 0.5], ["Au", "1c", 0.5, 0.5, 0]], "relaxed_in": "r²SCAN", "starting_structure": "a calculated one from the Open Quantum Materials Database"}, "ground_state": {"method": "r²SCAN", "program": "dft", "energy_above_hull_meV_per_atom": 0, "magnetic_order": "ferromagnetic"}, "notes_on_the_results": {"notes": ["In 10²¹ V/m², Vzz comes out as +23.3 (asymmetry 0.00) at Pa. That isn't given as a value, since the f shell may be partly filled, and this calculation can't be relied on for which of its orbitals are filled.", "By Löwdin's projections in the DFT code, Au's d orbitals hold 9.42 electrons, and dxy + dx²−y² − (dxz + dyz)/2 − dz² is −0.05, with z along the axis of Vzz. These counts move charge from anions to cations, so they compare only between sites with like neighbours, and to about 0.03 electron. A positive imbalance makes Vzz more positive, but uneven p orbitals, which aren't counted, often outweigh it.", "The gradient at Au is less sure than the known error says. Those of linear gold(I) were 11 to 38% too small, and those of square-planar gold(III) up to 1.9 mm/s off, most of all where the measured one is near zero.", "At Ru, a coarser mesh of k-points may change the gradient by up to a quarter, or by 0.04 × 10²¹ V/m² where it is small.", "The remaining notes are on the crystal's structure and ground state.", "DFT often gives a metal weak moments that the real one lacks, so this one's may not be real."]}, "run_times": {"this_property": ["r²SCAN single point with electric field gradients (4 atoms, 14,196 k-points, spin-polarised): 3.0 min on 16 vCPUs (Intel Xeon).", "r²SCAN single point with electric field gradients on a coarser k-mesh as a check (4 atoms, 5,600 k-points, spin-polarised): 2.4 min on 4 vCPUs (Intel Xeon).", "r²SCAN single point (4 atoms, 2,904 k-points, spin-polarised): 1.9 min on 4 vCPUs (Intel Xeon).", "Together these used 64 vCPU-minutes."]}}